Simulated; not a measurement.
{"formula": "PdH", "space_group": "Fm-3m", "property": "relaxed structure and ground state", "method": {"name": "vdW-DF2", "program": "VASP 6.6.1", "in_general": "The crystal is relaxed with density functional theory in VASP, a plane-wave PAW code, using vdW-DF2, a nonlocal van der Waals functional, with spin. DFT starts from a learned potential's guess (PET-MAD or PET-OMat) where that lies near the starting structure, and from the starting structure too where the guess goes far. A few collinear magnetic orders are tried wherever a moment survives, and the relaxation keeps the starting symmetry unless such an order lowers it. All this is at 0 K, for perfectly ordered crystals, without zero-point energy, spin–orbit coupling or a Hubbard U. VASP gives the energies, forces and stresses, and our own optimiser moves the atoms and the cell, with the stress corrected for the finite cutoff."}, "structure": {"cell": {"a": 4.276}, "sites": [["Pd", "4a", 0, 0, 0], ["H", "4b", 0.5, 0.5, 0.5]], "relaxed_in": "vdW-DF2", "starting_structure": "a measured one from the Crystallography Open Database", "before_relaxation": {"space_group": "Fm-3m", "cell": {"a": 4.085}, "sites": [["Pd", "4a", 0, 0, 0], ["H", "4b", 0.5, 0.5, 0.5]]}}, "values": {"volume_Å3_per_atom": 9.77, "density_g_per_cm3": 9.13, "formation_energy_eV_per_atom": 0.147, "band_gap_eV": 0.0, "magnetic_order": "none"}, "measured": ["Measured at an unlisted temperature: a = 4.085 Å (Schirber and Morosin, Physical Review B 12, 117, 1975; COD 1539199). The relaxed volume is 14.7% larger."], "notes_on_the_results": {"notes": ["Relaxed PdH: space group Fm-3m, 2 atoms in the primitive cell, 9.77 Å³ per atom, 9.13 g/cm³", "Neighbours: Pd has 6 H at 2.14 Å and 12 Pd at 3.02 Å [PdH₆ octahedron]. H has 6 Pd at 2.14 Å.", "Formation energy: 0.147 eV per atom, from fcc Pd (space group Fm-3m, ferromagnetic in vdW-DF2, unlike the real metal) and H₂ molecules.", "Magnetism: no moments. No lower state came from starting with parallel spins.", "Band gap (vdW-DF2): none, so it is a metal. The density of states at the Fermi level, averaged over about 0.1 eV, is 0.27 per eV per atom."]}, "run_times": {"this_calculation": ["VASP, vdW-DF2 single point, 3 runs (2 atoms, light settings): from 8 s (2,000 k-points) to 22 s (2,000 k-points, spin-polarised) on 16 vCPUs, summing to 41 s.", "The learned potential PET-OMat, finite-difference Hessian to precondition DFT's relaxation, 2 runs (2 atoms): 9 to 11 s each on 4 vCPUs (Intel Xeon).", "VASP, vdW-DF2 relaxation, 2 runs (2 atoms, 3 steps): 43 s (18×18×18 k-mesh) and 45 s (14×14×14 k-mesh) on 16 vCPUs (Intel Xeon).", "VASP, vdW-DF2 single point with band energies (2 atoms, 13×13×13 k-mesh, bands at 177 k-points): 23 s on 16 vCPUs (AMD EPYC).", "Together these used 42 vCPU-minutes."]}}